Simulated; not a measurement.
{"formula": "RbK3In2Cl6", "space_group": "C2/m", "property": "effective masses", "method": {"name": "r²SCAN+rVV10 without spin–orbit coupling or phonons, as the bare bands' conductivity masses, averaged over each edge's carriers at 300 K", "program": "The DFT code and BoltzTraP2 26.3.1", "known_error": "We have no test on bands as narrow as its holes', whose masses depend strongly on the functional, and whose real carriers often hop as small polarons, while in our tests the electrons' masses of 12 semiconductors were 8% off HSE06's."}, "notes": ["A carrier's mass is the harmonic mean over directions.", "The distance to the next band is the least at one k-point, among the states within 0.1 eV of the edge.", "Coordinates of k are in the reciprocal axes of the conventional cell.", "The remaining notes are on the crystal's structure and ground state.", "The gap of a halide in r²SCAN+rVV10 is typically 25 to 35% too narrow, by our tests."], "values": {"electron_mass_mₑ": 0.89, "electron_masses_by_direction_mₑ": {"along b": 0.56, "at 21° from [101]": 0.98, "at 21° from [10−1]": 1.8}, "electron_density_of_states_mass_mₑ": 1.2, "effective_density_of_conduction_states_at_300_K_per_cm3": 3.3e+19, "conduction_bottom_at": "zone-boundary point k = (1, 0, −0.5)", "distance_to_the_next_conduction_band_eV": 0.02, "hole_mass_mₑ": 12, "hole_masses_by_direction_mₑ": {"at 27° from c": 11, "along b": 11, "at 14° from [101]": 16}, "hole_density_of_states_mass_mₑ": 16, "effective_density_of_valence_states_at_300_K_per_cm3": 1.6e+21, "valence_top_at": "near k = (0.56, 0.4, 0.38)", "distance_to_the_next_valence_band_eV": 0.0}, "structure": {"cell": {"a": 19.558, "b": 4.447, "c": 8.99, "beta": 104.33}, "sites": [["Rb", "2a", 0, 0, 0], ["K", "2c", 0, 0, 0.5], ["K", "4i", 0.333, 0, 0.1674], ["In", "4i", 0.3324, 0, 0.6652], ["Cl", "4i", 0.1654, 0, 0.5886], ["Cl", "4i", 0.1703, 0, 0.0796], ["Cl", "4i", 0.498, 0, 0.2594]], "relaxed_in": "r²SCAN+rVV10", "starting_structure": "a calculated one from the Alexandria database"}, "ground_state": {"method": "r²SCAN+rVV10", "program": "dft", "energy_above_hull_meV_per_atom": 64, "magnetic_order": "none"}, "run_times": {"this_property": ["r²SCAN+rVV10 single point with band energies, 5 runs (12 atoms, 24 k-points): from 7 s (bands at 50 k-points) to 23 s (bands at 320 k-points) on 16 vCPUs (Intel Xeon), summing to 78 s.", "r²SCAN+rVV10 single point with band energies (12 atoms, 24 k-points, bands at 2 k-points): 15 s on 4 vCPUs (Intel Xeon).", "BoltzTraP2, band interpolation and Boltzmann transport (12 atoms, 4 bands, 560 irreducible k-points): 4 s on 4 vCPUs (AMD EPYC).", "Together these used 22 vCPU-minutes."]}}